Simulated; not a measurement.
{"formula": "PbBeSi2O6", "space_group": "C2/c", "property": "refractive index and optical absorption", "method": {"name": "r²SCAN by independent particles, moved to HSE06's gap, without excitons, local fields, phonons or spin–orbit coupling", "program": "dft", "known_error": "In our tests on 54 crystals with direct gaps over 1.2 eV, it missed the refractive index measured below the gap by 3% on average, while Abbe numbers were about a quarter too high, and absorption near the edge was often only half the measured."}, "notes": ["If p, d or f levels of Pb form a band edge, spin–orbit coupling mixes them, which can brighten a weak or forbidden transition, though not one that parity forbids, and can shrink the spread between polarisations.", "The onsets share the error of HSE06's gap. In our tests on 56 compounds of Tl, Pb or Bi, HSE06 without spin–orbit coupling missed the measured gap by 0.5 eV on average, and was usually too wide.", "Coordinates of k are in the reciprocal axes of the conventional cell.", "The remaining notes are on the crystal's structure and ground state.", "The gap in r²SCAN is typically 20 to 30% too narrow, by our tests.", "With spin–orbit coupling a gap in r²SCAN is usually too narrow, so it needn't be nearer the real one than the gap without."], "caution": "Some of these results are doubtful; see the notes after them.", "structure": {"cell": {"a": 9.525, "b": 10.564, "c": 5.356, "beta": 111.39}, "sites": [["Pb", "4e", 0, 0.1744, 0.25], ["Be", "4e", 0, 0.728, 0.25], ["Si", "8f", 0.226, 0.4136, 0.1374], ["O", "8f", 0.0621, 0.3468, 0.0345], ["O", "8f", 0.1397, 0.1869, 0.7361], ["O", "8f", 0.2474, 0.4859, 0.883]], "relaxed_in": "r²SCAN", "starting_structure": "a calculated one from the Alexandria database"}, "values": {"refractive_index_at_long_wavelengths": 1.78, "electronic_permittivity": 3.15, "refractive_index_at_589_nm": 1.8, "refractive_index_at_589_nm_by_polarisation": {"at 9° from a": 1.76, "along b": 1.79, "nearly perpendicular to the ab plane": 1.85}, "birefringence_at_long_wavelengths": 0.08, "birefringence_at_589_nm": 0.084, "abbe_number": 40, "onset_of_direct_absorption_at_1_per_μm_eV": 4.89, "onset_above_band_gap_eV": 0.03, "onset_of_direct_absorption_at_10_per_μm_eV": 5.78, "direct_absorption_at_589_nm_per_μm": 0, "efficiency_of_an_ideal_solar_cell_0.5_μm_thick_by_direct_absorption_percent": 0.0}, "ground_state": {"method": "r²SCAN", "program": "dft", "energy_above_hull_meV_per_atom": 57, "magnetic_order": "none"}, "notes_on_the_results": {"notes": ["Every transition is moved up by 0.87 eV, which makes the least direct gap 4.88 eV, as in HSE06. That is also its band gap, to within 0.02 eV.", "The transition across r²SCAN's least direct gap, at the zone-boundary point k = (0, 1, 0), is weak: its Kane energy 2|p|²/m is 0.76 eV, as a mean over polarisations. The first transition at that point whose mean Kane energy is 1 eV or more lies 1.31 eV higher.", "Some polarisation reaches 1 per μm at 4.88 eV, and at 5.37 eV all of them do, a spread of 0.49 eV. The first polarisation lies at 33° from a and the last at 9° from c, 87° apart.", "Up to 12 eV, the mean ε₂, smoothed by 0.1 eV, has peaks of 1.1 at 5.9 eV and 4.8 at 8.1 eV.", "Spin–orbit coupling, which is left out, narrows the least direct gap by 0.27 eV, and may move the onsets by as much."]}, "run_times": {"this_property": ["HSE06 single point with band energies (20 atoms, 24 k-points, bands at 4 k-points): 22 s on 16 vCPUs (Intel Xeon).", "r²SCAN single point with independent-particle optics (20 atoms, 75 k-points, 117 bands, k·p interpolation between the k-points): 63 s on 4 vCPUs (Intel Xeon).", "r²SCAN single point with independent-particle optics (20 atoms, 75 k-points, 1 k-point for the optics, 34 empty bands): 26 s on 4 vCPUs (Intel Xeon).", "Together these used 12 vCPU-minutes."]}}